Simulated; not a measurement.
{"formula": "Dy2MgSi2", "space_group": "P4/mbm", "property": "band gap", "method": {"name": "HSE06, without phonons or spin–orbit coupling", "program": "our DFT code", "known_error": "In our tests HSE06 closed several narrow gaps, of up to 0.3 eV, and an optical one of 0.75 eV. A zero can also be false where the real crystal has a lower symmetry."}, "notes": ["The remaining notes are on the crystal's structure and ground state.", "Dy is calculated as trivalent, with its 4f electrons held in the core, so their moment and levels are left out. Its PAW file is pslibrary's, regenerated with an added f projector that was set by agreement with VASP."], "values": {"band_gap_eV": 0.0}, "structure": {"cell": {"a": 7.155, "c": 4.209}, "sites": [["Dy", "4g", 0.1784, 0.6784, 0], ["Mg", "2b", 0, 0, 0.5], ["Si", "4h", 0.3825, 0.8825, 0.5]], "relaxed_in": "r²SCAN", "starting_structure": "a measured one from the Crystallography Open Database"}, "ground_state": {"method": "r²SCAN", "program": "our DFT code", "energy_above_hull_meV_per_atom": 0, "band_gap_eV": 0.0, "magnetic_order_without_4f_moments": "none"}, "run_times": {"this_property": ["Our DFT code, HSE06 single point with band energies (10 atoms, 64 k-points, bands at 6 k-points): 2.1 min on 16 vCPUs (AMD EPYC)."]}}